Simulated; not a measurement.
{"formula": "Mg3Ga2Se6", "space_group": "R3", "property": "Seebeck coefficient against doping and temperature", "of": {"carriers": "holes"}, "method": {"name": "Boltzmann equation at a constant relaxation time, on HSE06's bands with spin–orbit coupling, as our own script fitted them to its levels and r²SCAN's", "program": "The DFT code and BoltzTraP2 26.3.1", "known_error": "In our only tests with gaps over 1 eV in r²SCAN, on three oxides and TiCoSb, whose gaps reach 2.2 eV, it fell short of all 14 measured coefficients, typically by a third."}, "notes": ["BoltzTraP2 interpolated the bands from 101 k-points that symmetry leaves distinct, and misses further points near the edges by about 1 meV.", "Each mass is that of one parabolic band with as many holes and the same conductivity or Seebeck coefficient.", "The values without an axis are for grains of all orientations side by side.", "While one sign of carrier conducts, the coefficient depends on how the relaxation time changes with energy, and not on its length. The second set of values has scattering in proportion to the density of states, which in doped crystals missed measurements by more, nearly always falling short, and sometimes had the wrong sign.", "The highest power factor is sought among the dopings of 10¹⁷ to 10²¹ per cm³ that give the coefficient the carriers' own sign, and leave the Fermi level within 0.5 eV of the gap.", "Doping only moves the Fermi level in the static crystal's bands, which is crude at 10²¹ per cm³. Phonon drag and polarons are left out, and whether the crystal can be so doped or so heated isn't calculated.", "The remaining notes are on the crystal's structure and ground state.", "The gap in r²SCAN+rVV10 is typically 20 to 30% too narrow, by our tests."], "values": {"net_doping_per_cm3": [1e+18, 1e+19, 1e+20, 1e+21], "seebeck_coefficient_microvolt_per_K": {"300 K": [605, 407, 213, 57], "600 K": [679, 481, 284, 100], "900 K": [718, 519, 322, 129]}, "seebeck_coefficient_with_scattering_by_density_of_states_microvolt_per_K": {"300 K": [568, 370, 179, 26], "600 K": [640, 442, 246, 65], "900 K": [681, 483, 285, 95]}, "seebeck_coefficient_by_axis_microvolt_per_K": {"a": {"300 K": [635, 437, 242, 72], "600 K": [706, 508, 310, 118], "900 K": [742, 543, 345, 149]}, "c": {"300 K": [597, 399, 205, 50], "600 K": [670, 471, 274, 92], "900 K": [708, 510, 312, 119]}}, "conductivity_over_relaxation_time_1e18_per_ohm_m_s": {"300 K": [0.021, 0.21, 2.0, 16], "600 K": [0.018, 0.18, 1.7, 14], "900 K": [0.015, 0.15, 1.4, 12]}, "conductivity_over_relaxation_time_by_axis_1e18_per_ohm_m_s": {"a": {"300 K": [0.0064, 0.064, 0.67, 7.5], "600 K": [0.0069, 0.069, 0.69, 6.8], "900 K": [0.0064, 0.064, 0.64, 6.0]}, "c": {"300 K": [0.05, 0.49, 4.8, 34], "600 K": [0.039, 0.39, 3.8, 29], "900 K": [0.031, 0.31, 3.0, 24]}}, "fermi_level_below_the_valence_band_top_eV": {"300 K": [-0.13, -0.06, 0.0, 0.13], "600 K": [-0.3, -0.18, -0.06, 0.11], "900 K": [-0.5, -0.32, -0.13, 0.09]}, "conductivity_mass_in_electron_masses": {"300 K": [1.4, 1.4, 1.4, 1.7], "600 K": [1.6, 1.6, 1.6, 2.0], "900 K": [1.9, 1.9, 2.0, 2.3]}, "seebeck_mass_in_electron_masses": {"300 K": [2.4, 2.4, 2.3, 1.9], "600 K": [2.1, 2.1, 2.1, 1.8], "900 K": [1.9, 1.9, 1.9, 1.6]}, "highest_power_factor_over_relaxation_time_1e10_W_per_m_K2_s": {"300 K": 10, "600 K": 19, "900 K": 23}, "doping_at_that_power_factor_per_cm3": {"300 K": 2e+20, "600 K": 4e+20, "900 K": 5e+20}, "seebeck_coefficient_at_that_power_factor_microvolt_per_K": {"300 K": 162, "600 K": 173, "900 K": 185}, "gap_of_these_bands_eV": 2.33}, "structure": {"cell": {"a": 7.1, "c": 19.692}, "sites": [["Mg", "9b", 0.0051, 0.3132, 0], ["Ga", "3a", 0, 0, 0.1685], ["Ga", "3a", 0, 0, 0.5043], ["Se", "3a", 0, 0, 0.2913], ["Se", "3a", 0, 0, 0.628], ["Se", "3a", 0, 0, 0.9449], ["Se", "9b", 0.0167, 0.3346, 0.1316]], "relaxed_in": "r²SCAN+rVV10", "starting_structure": "a calculated one, made by putting other elements into a structure from the Materials Project or the Crystallography Open Database and relaxing it with the learned potential PET-OMat"}, "ground_state": {"method": "r²SCAN+rVV10", "program": "dft", "energy_above_hull_meV_per_atom": 55, "magnetic_order": "none"}, "notes_on_the_results": {"notes": ["The bands are r²SCAN's, corrected by a fit to HSE06's own levels at 34 k-points. Near the edges the fit misses a point that is left out of it by about 2 meV, on average.", "The bands have a gap of 2.33 eV, against a gap of 1.82 eV in r²SCAN with spin–orbit coupling.", "Within 0.3 eV of their top, the valence bands have maxima at Γ (one valley) and at Γ (one valley, 0.24 eV lower)."]}, "run_times": {"this_property": ["r²SCAN single point, 2 runs (11 atoms): 15 s (50 k-points) and 32 s (162 k-points) on 4 vCPUs (AMD EPYC).", "r²SCAN single point with band energies, 2 runs (11 atoms, 50 k-points): 17 s (bands at 18 k-points) and 24 s (bands at 41 k-points) on 4 vCPUs (AMD EPYC).", "r²SCAN+SOC single point with band energies, 4 runs (11 atoms, 50 k-points): from 11 s (bands at 4 k-points) to 38 s (bands at 76 k-points) on 16 vCPUs (AMD EPYC), summing to 86 s.", "Gaussian-process model of a hybrid's correction to the bands, 3 runs: 1 to 2 s each on 4 vCPUs (AMD EPYC), summing to 4 s.", "HSE06+SOC single point with band energies, 3 runs (11 atoms, 16 k-points, light settings): from 3.2 min to 4.5 min (both of those: bands at 9 k-points) on 16 vCPUs (AMD EPYC), summing to 12 min.", "BoltzTraP2, band interpolation and Boltzmann transport (11 atoms, 14 bands, 101 irreducible k-points): 5 s on 4 vCPUs (AMD EPYC).", "BoltzTraP2, band interpolation and search for valleys (11 atoms, 14 bands, 101 irreducible k-points): 2 s on 4 vCPUs (AMD EPYC).", "Together these used 3.8 vCPU-hours."]}}